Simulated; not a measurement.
{"formula": "AgGaGeSe4", "space_group": "I-4", "property": "surface energy and band edges", "of": {"face": "(1 0 1)", "terminations": ["Se, with Ge at 0.63 Å beneath it as cut", "Ag, with Se at 0.65 Å and Se at 2.06 Å beneath it as cut"]}, "method": {"name": "r²SCAN+rVV10 on a slab", "program": "dft"}, "notes": ["The cut breaks 5.7 Ag–Se (2.63 Å) and 2.9 Ge–Se (2.38 Å) bonds per nm², for the two new faces together.", "The slab's two sides differ, so its energy and stress are their means, and any pair of numbers is in the order of the terminations.", "The slab is bare and stoichiometric. A learned potential (PET-OMat) chose its cut.", "The remaining notes are on the crystal's structure and ground state.", "r²SCAN+rVV10 puts Cu's and Ag's filled d levels too high, so such a compound's gap is typically 0.6 to 1.1 eV too narrow, and can close."], "caution": "Some of these results are doubtful; see the notes after them.", "values": {"mean_surface_energy_J_per_m2": null, "ionisation_energy_eV": null, "electron_affinity_eV": null}, "structure": {"cell": {"a": 5.887, "c": 10.25}, "sites": [["Ag", "2a", 0, 0, 0], ["Ga", "2b", 0, 0, 0.5], ["Ge", "2c", 0, 0.5, 0.25], ["Se", "8g", 0.2343, 0.2349, 0.3615]], "relaxed_in": "r²SCAN+rVV10", "starting_structure": "a calculated one from the Alexandria database", "slab": {"atoms": 28, "thickness_A": 20.4, "surface_cell": {"a": 5.89, "b": 6.6, "gamma": 116.5}}}, "ground_state": {"method": "r²SCAN+rVV10", "program": "dft", "energy_above_hull_meV_per_atom": 8, "magnetic_order": "none"}, "notes_on_the_results": {"notes": ["As cut, the slab has an electric field inside, from a polar cut or from charge that passes between its sides, and it wasn't relaxed. Another termination of this face needn't have one. Such a field tilts a slab's levels, and makes its energy depend on its thickness. So its figures are unreliable, and none is given as a value.", "The remaining notes are on the crystal's structure and ground state.", "The crystal lies 8 meV per atom above another structure of this formula, one from our own calculations in space group I-4 too but with its atoms arranged differently."], "on_the_method": {"known_error": "None applies, since it gives no value."}}, "run_times": {"this_property": ["The learned potential PET-OMat, first guess at the structure, which DFT may not use (7 atoms): 8 s on 4 vCPUs (AMD EPYC).", "The learned potential PET-OMat, screening and relaxations of candidate slabs, 4 runs (at most 128 atoms): from 49 s (1 face) to 4.3 min (13 faces) on 16 vCPUs, summing to 7.6 min.", "r²SCAN+rVV10 relaxation in a fixed cell, 10 runs (cell with vacuum): from 19 s (21 atoms, 9 k-points, 6 steps) to 4.6 min (84 atoms, 8 k-points, 8 steps) on 16 vCPUs, summing to 12 min.", "r²SCAN+rVV10 single point, 32 runs: from 11 s (14 atoms, 48 k-points) to 8.0 min (84 atoms, 45 k-points, cell with vacuum) on 16 vCPUs (AMD EPYC), summing to 37 min.", "r²SCAN+rVV10 single point, 7 runs: from 12 s (7 atoms, 96 k-points) to 35 s (28 atoms, 6 k-points, cell with vacuum) on 4 vCPUs (AMD EPYC), summing to 2.2 min.", "r²SCAN+rVV10 single point with band energies, 5 runs (cell with vacuum): from 47 s (28 atoms, 16 k-points, bands at 38 k-points) to 4.3 min (84 atoms, 15 k-points, bands at 17 k-points) on 16 vCPUs (AMD EPYC), summing to 9.8 min.", "r²SCAN+rVV10 single point with band energies (7 atoms, 4×4×4 k-mesh, bands at 1 k-point): 7 s on 4 vCPUs (AMD EPYC).", "HSE06 single point with band energies (7 atoms, 4×4×4 k-mesh, bands at 2 k-points): 32 s on 16 vCPUs (AMD EPYC).", "HSE06 single point, 5 runs (cell with vacuum): from 42 s (28 atoms, 4 k-points) to 11 min (56 atoms, 6 k-points) on 16 vCPUs (AMD EPYC), summing to 18 min.", "Together these used 23 vCPU-hours.", "These runs were for 7 cuts of its faces together."]}}